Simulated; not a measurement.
{"formula": "AgRu3O12", "space_group": "R3c", "property": "band gap and magnetic moments under pressure", "method": {"name": "r²SCAN, from cells of slightly less and more volume with the shape and atoms relaxed, at 0 K", "program": "dft", "known_error": "In our tests of r²SCAN on nine mostly stiff crystals without moments, the gap's dE/d ln V was on average 1.0 eV from the measured one and its dE/dP 7 meV per GPa, though a soft crystal's error per GPa can be many times that, and those tests say nothing of a magnet's slopes."}, "notes": ["The remaining notes are on the crystal's structure and ground state.", "r²SCAN can choose the wrong magnetic order, or give one to a crystal that really has none."], "caution": "Some of these results are doubtful; see the notes after them.", "values": {"gap_slope_with_pressure_meV_per_GPa": null, "gap_slope_with_log_volume_eV": null, "least_direct_gap_slope_with_log_volume_eV": null, "log_moment_slope_with_log_volume": null, "hydrostatic_bulk_modulus_GPa": null}, "structure": {"cell": {"a": 8.785, "c": 30.509}, "sites": [["Ag", "6a", 0, 0, 0], ["Ru", "18b", 0.0417, 0.3122, 0.085], ["O", "18b", 0.1114, 0.2565, 0.0382], ["O", "18b", 0.1503, 0.3836, 0.4038], ["O", "18b", 0.2163, 0.4311, 0.1191], ["O", "18b", 0.2255, 0.4315, 0.2777]], "relaxed_in": "r²SCAN", "starting_structure": "a calculated one from the Alexandria database"}, "ground_state": {"method": "r²SCAN", "program": "dft", "energy_above_hull_meV_per_atom": 78, "band_gap_eV": 0.05, "magnetic_order": "ferromagnetic", "kind_of_order_is_decided_in_this_method": false}, "notes_on_the_results": {"notes": ["Under pressure the structure rearranges, with atoms moving by up to 0.07 Å, so the numbers that follow may be far off, and don't count as results. With 1% less and more volume (steps of 0.01 in ln V), and the shape and atoms relaxed, in the same magnetic order, the pressure changes by +0.04 and −0.03 GPa, which is a bulk modulus of 3.2 GPa. Each 1% of volume changes a by 0.60% and c by −0.20%. The r²SCAN gap changes by −1 meV when squeezed and by +2 meV when stretched, so dE/d ln V is 0.11 eV and dE/dP is −33.9 meV per GPa. The least direct gap changes by −2 meV when squeezed and by +3 meV when stretched, so its dE/d ln V is 0.27 eV and its dE/dP is −84.8 meV per GPa. The integral of the spin density's size, which is 0.08 μB per atom, changes by +0.01% when squeezed and by −0.06% when stretched, so d ln m/d ln V is −0.03. The net moment doesn't change.", "Its elastic constants didn't settle whether the structure is mechanically stable, and these results are for it with its symmetry kept.", "The remaining notes are on the crystal's structure and ground state.", "The magnetic order is undecided, since a rougher run with opposed spins, which are slight within the atomic spheres, ended near or below parallel spins and wasn't followed up.", "In r²SCAN, a gap as narrow as this crystal's is often half the real one, or less."]}, "run_times": {"this_property": ["r²SCAN relaxation in a fixed cell, 7 runs (32 atoms, 196 k-points, spin-polarised): from 53 s (1 step) to 8.9 min (6 steps) on 16 vCPUs, summing to 22 min.", "r²SCAN single point with band energies, 3 runs (32 atoms, 196 k-points, bands at 51 k-points, spin-polarised): 53 s to 2.3 min each on 16 vCPUs (AMD EPYC), summing to 4.2 min.", "Together these used 6.9 vCPU-hours."]}}